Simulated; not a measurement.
{"material": "amorphous SiO₂/largely crystalline HfO₂ with an oxide layer of 75% Ce and 25% Tc", "family": "dipole layers between amorphous silica and largely crystalline hafnia", "design": {"dopant": "Ce", "codopant": "Tc", "share": 25}, "added_cations_1e14_per_cm2": {"Ce": 5.44, "Tc": 1.81}, "method": "Learned potentials made this structure. NEP89 quenched the two films, and PET-MAD relaxed them, and then, with every mass set to 25 u, melted the middle of the stack at 5000 K, held it at 3200 K for 4.5 ps, cooled it to 1400 K in 9 ps and then to 100 K, and relaxed it. r²SCAN at 500 eV (PAW, Γ point, dipole correction) then relaxed it for up to 12 steps, towards 0.12 eV/Å. Atoms tagged 0 stayed where the potentials put them, and those tagged 2 moved as one body. The undoped stacks' and crystalline oxides' values were calculated beforehand in the DFT code, with the same PAW files. A threshold shift is the vacuum step of a blank, which is the same stack with a layer of HfO₂, less this stack's. In trials with Tc alone, no chain of bonds joined the silica to the hafnia in 8 of 11 cells. The shift of such a cell is that of two separate faces with the oxide between them, and not of a bonded gate stack.", "check_against_measurements": "This method missed its check: for six elements, differences between mean shifts were 0.32 V off, where 0.25 was allowed and predicting no change gives 0.44. That supports a large change's direction, and not its size. The other quantities are unchecked. No measured shift was compared for Ce. No measured shift was compared for Tc.", "limits": "There is no silicon channel, gate metal or fixed charge, and the layer was put at the interface by hand. The potentials have no explicit long-range electrostatics. PET-MAD's energies favour large dipoles more than r²SCAN's do, so it probably exaggerates differences between layers. The slab's free faces can set its gap. The melt's height is fixed by an assumed volume for each oxide, which the added thickness mostly repeats.", "note": "This is one small glass. Its step scatters from glass to glass by 0.6 to 1.2 V, depending on the layer, so only the mean of many is a prediction. A state's shares are as the DFT code divides it among the atoms, and another division would give other shares.", "zero_of_the_shifts": "The blank only adds HfO₂ to HfO₂, which should shift nothing, yet its vacuum step lies 0.26 ± 0.05 V from that of the stack with no layer, for an unknown cause. So the zero of these shifts is unsure by about that much, and those from the blank were mostly more negative than the measured ones.", "threshold_shift_of_all_cells_V": {"mean": -0.52, "standard_error": 0.061, "cells": 114, "mean_from_the_stack_with_no_layer": -0.253}, "r2SCAN": {"vacuum_step_hafnia_less_silica_eV": -0.591, "slab_gap_eV": 0.809, "highest_filled_state_shares": {"O": 0.95, "Si": 0.0, "Hf": 0.05, "Ce": 0.0, "Tc": 0.0}, "lowest_empty_state_shares": {"O": 0.47, "Si": 0.01, "Hf": 0.0, "Ce": 0.06, "Tc": 0.46}, "threshold_shift_V": -0.792, "largest_force_left_eV_per_angstrom": 0.08, "dopants": {"Ce": {"effective_coordination_number": 4.31, "oxygen_bond_angstrom": 2.174, "share_of_its_oxygens_on_Si": 0.27, "share_of_its_oxygens_on_Hf": 0.69}, "Tc": {"effective_coordination_number": 3.9, "oxygen_bond_angstrom": 1.715, "share_of_its_oxygens_on_Si": 0.25, "share_of_its_oxygens_on_Hf": 0.0}}, "Si_O_Si_bridges": 43, "oxygens_on_one_Si": 10, "O_O_bonds": 0}, "structure_from_the_learned_potentials": {"cell_angstrom": [10.5, 10.5, 30.0], "elements": "O O O O O O O O Si O Si O O O Si O Si O O Si O Si O O Si Si Si O O O Si O O O Si O Si O O O Si O O O O O O O O Si Si Si Si O Si O O O O Si O O Si O Si O Si O O O Si Si Hf O O Hf Hf O O O O Hf O O O O O Hf O Hf O O O O Hf O O Hf O Hf O Hf O O O O O O Hf O O O O Hf Hf Hf O Hf O O Hf O O O Hf O Hf O O O Hf Hf O O Hf O Hf O O O Hf O Hf O O O O O O O O Ce O O Ce O Tc O O O Ce O Ce O O O Ce O Ce Tc O", "tags": "001010101101101100101000000111100101010101101000101000101111001110101011212122221212212111121121211212122211222212112122112122122122112111121211111111111111111111111111111", "positions_angstrom": [[5.346, 7.885, 5.381], [6.791, 5.822, 5.782], [6.318, 7.895, 11.911], [0.037, 2.566, 6.597], [2.979, 3.604, 12.048], [3.437, 4.273, 8.016], [0.504, 8.668, 15.543], [1.665, 0.792, 5.629], [3.519, 9.097, 11.324], [6.894, 2.175, 9.752], [1.586, 2.216, 6.391], [7.238, 4.771, 9.765], [0.445, 9.121, 9.988], [2.336, 8.826, 7.127], [7.545, 0.735, 9.431], [1.679, 3.474, 9.777], [7.77, 0.373, 6.23], [4.191, 5.452, 5.758], [5.638, 5.144, 14.061], [1.474, 7.513, 7.604], [2.584, 10.458, 11.236], [8.383, 5.905, 6.051], [7.542, 0.557, 7.825], [5.347, 9.317, 7.578], [9.937, 8.491, 5.841], [5.214, 8.133, 8.692], [2.143, 9.734, 5.766], [0.46, 4.41, 12.013], [4.361, 9.293, 12.676], [4.228, 8.656, 9.888], [9.759, 9.82, 10.835], [5.153, 6.782, 7.777], [8.458, 3.424, 7.916], [10.116, 5.954, 19.57], [2.932, 2.97, 8.831], [1.004, 1.925, 11.828], [5.375, 6.476, 6.18], [8.609, 8.727, 11.11], [8.534, 5.994, 7.676], [2.411, 7.928, 11.525], [9.028, 3.075, 6.418], [1.801, 4.513, 18.109], [9.762, 4.954, 9.785], [8.937, 9.77, 5.931], [0.139, 6.884, 11.293], [9.098, 7.178, 5.304], [3.725, 9.862, 5.325], [1.899, 6.135, 6.824], [6.636, 10.211, 10.304], [8.52, 4.809, 8.787], [7.036, 8.67, 10.721], [2.922, 4.879, 6.585], [5.168, 9.394, 5.949], [10.449, 7.977, 7.296], [0.007, 7.546, 16.565], [0.84, 8.941, 5.062], [6.682, 7.876, 9.359], [9.074, 0.564, 10.023], [10.492, 10.196, 12.25], [1.512, 3.375, 11.389], [6.382, 10.398, 5.516], [2.355, 1.893, 7.778], [1.191, 7.758, 10.494], [3.978, 2.338, 9.9], [4.264, 2.805, 11.464], [8.192, 1.866, 5.722], [1.466, 0.464, 12.325], [2.261, 3.598, 5.793], [1.739, 7.104, 9.128], [8.988, 4.465, 5.567], [9.934, 5.456, 11.33], [6.819, 3.5, 10.633], [3.933, 2.44, 24.513], [3.219, 5.052, 15.738], [2.644, 4.193, 24.883], [7.279, 8.761, 16.458], [1.268, 4.192, 23.413], [0.145, 9.442, 23.116], [7.925, 5.935, 22.922], [7.92, 9.437, 22.922], [6.946, 9.421, 19.021], [3.93, 9.44, 24.513], [9.21, 1.893, 13.984], [5.398, 5.941, 23.115], [5.084, 7.69, 24.934], [5.204, 4.296, 17.304], [2.672, 9.44, 22.93], [5.826, 4.282, 19.314], [5.775, 7.663, 17.315], [8.364, 5.953, 20.86], [4.465, 5.982, 19.311], [7.89, 7.689, 24.874], [3.983, 0.698, 20.963], [1.534, 4.005, 21.226], [1.267, 7.693, 23.415], [8.542, 4.47, 14.831], [2.639, 0.69, 24.884], [8.145, 9.47, 20.752], [1.564, 7.84, 21.202], [3.935, 5.94, 24.511], [9.601, 9.476, 19.224], [6.519, 4.192, 23.408], [6.759, 0.671, 21.21], [10.33, 7.693, 24.938], [5.086, 4.191, 24.935], [2.642, 7.693, 24.886], [9.668, 2.448, 19.267], [4.367, 8.888, 19.782], [9.178, 9.44, 24.506], [2.675, 5.944, 22.929], [0.148, 2.442, 23.117], [5.394, 9.442, 23.118], [3.82, 2.252, 15.372], [9.18, 2.441, 24.506], [4.846, 3.977, 15.395], [0.346, 4.075, 19.633], [5.081, 0.691, 24.937], [2.834, 2.399, 20.91], [7.888, 0.693, 24.87], [10.328, 0.691, 24.934], [2.799, 9.478, 20.833], [6.878, 2.499, 19.154], [7.891, 4.193, 24.883], [9.266, 0.693, 20.993], [6.511, 0.692, 23.405], [7.922, 2.449, 22.922], [0.237, 0.668, 19.482], [0.151, 5.943, 23.122], [10.333, 4.19, 24.936], [7.194, 0.406, 12.992], [1.265, 0.692, 23.413], [9.18, 5.939, 24.508], [1.452, 0.702, 21.27], [5.765, 10.0, 15.574], [6.514, 7.692, 23.404], [6.769, 7.722, 21.199], [0.313, 7.889, 19.632], [4.786, 1.698, 12.484], [1.677, 2.248, 19.275], [2.673, 2.438, 22.931], [5.823, 7.598, 19.301], [5.396, 2.442, 23.117], [8.166, 2.437, 20.769], [6.723, 4.189, 21.224], [1.958, 0.384, 13.861], [0.455, 3.22, 15.57], [1.606, 9.58, 19.268], [0.164, 6.103, 15.653], [9.304, 4.377, 17.45], [7.554, 7.795, 14.799], [5.435, 3.925, 11.292], [7.032, 6.489, 13.328], [1.138, 7.321, 17.735], [6.534, 2.494, 14.637], [5.433, 0.692, 19.363], [3.941, 0.995, 17.888], [9.876, 4.516, 15.874], [4.302, 3.091, 19.812], [9.292, 7.781, 21.058], [7.761, 3.066, 11.962], [10.483, 0.204, 15.406], [9.281, 4.138, 21.072], [2.544, 2.346, 17.233], [0.79, 0.905, 17.262], [7.151, 5.911, 19.255], [8.585, 5.591, 12.158], [4.536, 0.293, 14.203], [9.016, 7.692, 17.12], [3.223, 6.007, 17.555], [7.621, 1.981, 13.398], [8.617, 10.33, 16.039]]}, "structure_after_r2SCAN": {"cell_angstrom": [10.5, 10.5, 30.0], "elements": "O O O O O O O O Si O Si O O O Si O Si O O Si O Si O O Si Si Si O O O Si O O O Si O Si O O O Si O O O O O O O O Si Si Si Si O Si O O O O Si O O Si O Si O Si O O O Si Si Hf O O Hf Hf O O O O Hf O O O O O Hf O Hf O O O O Hf O O Hf O Hf O Hf O O O O O O Hf O O O O Hf Hf Hf O Hf O O Hf O O O Hf O Hf O O O Hf Hf O O Hf O Hf O O O Hf O Hf O O O O O O O O Ce O O Ce O Tc O O O Ce O Ce O O O Ce O Ce Tc O", "tags": "001010101101101100101000000111100101010101101000101000101111001110101011212122221212212111121121211212122211222212112122112122122122112111121211111111111111111111111111111", "positions_angstrom": [[5.346, 7.885, 5.381], [6.791, 5.822, 5.782], [6.267, 7.97, 11.912], [0.037, 2.566, 6.597], [2.988, 3.444, 12.097], [3.437, 4.273, 8.016], [0.348, 8.62, 15.278], [1.665, 0.792, 5.629], [3.477, 9.163, 11.281], [6.846, 2.222, 9.689], [1.586, 2.216, 6.391], [7.246, 4.811, 9.767], [0.393, 9.169, 9.95], [2.336, 8.826, 7.127], [7.509, 0.779, 9.416], [1.709, 3.483, 9.796], [7.77, 0.373, 6.23], [4.191, 5.452, 5.758], [5.703, 5.0, 13.815], [1.474, 7.513, 7.604], [2.546, 10.539, 11.194], [8.383, 5.905, 6.051], [7.542, 0.557, 7.825], [5.347, 9.317, 7.578], [9.937, 8.491, 5.841], [5.214, 8.133, 8.692], [2.143, 9.734, 5.766], [0.577, 4.505, 12.002], [4.301, 9.396, 12.638], [4.207, 8.674, 9.874], [9.712, 9.858, 10.814], [5.153, 6.782, 7.777], [8.458, 3.424, 7.916], [9.992, 5.912, 19.307], [2.932, 2.97, 8.831], [0.894, 1.956, 11.822], [5.375, 6.476, 6.18], [8.562, 8.774, 11.109], [8.534, 5.994, 7.676], [2.348, 8.021, 11.51], [9.028, 3.075, 6.418], [1.716, 4.466, 17.796], [9.781, 4.915, 9.773], [8.937, 9.77, 5.931], [0.079, 6.93, 11.24], [9.098, 7.178, 5.304], [3.725, 9.862, 5.325], [1.899, 6.135, 6.824], [6.592, 10.257, 10.279], [8.52, 4.809, 8.787], [6.99, 8.728, 10.721], [2.922, 4.879, 6.585], [5.168, 9.394, 5.949], [10.449, 7.977, 7.296], [-0.094, 7.499, 16.325], [0.84, 8.941, 5.062], [6.675, 7.898, 9.369], [9.026, 0.621, 10.041], [10.456, 10.208, 12.232], [1.523, 3.368, 11.4], [6.382, 10.398, 5.516], [2.355, 1.893, 7.778], [1.143, 7.812, 10.469], [3.958, 2.271, 9.882], [4.295, 2.774, 11.418], [8.192, 1.866, 5.722], [1.416, 0.503, 12.286], [2.261, 3.598, 5.793], [1.726, 7.132, 9.134], [8.988, 4.465, 5.567], [9.973, 5.456, 11.303], [6.748, 3.536, 10.586], [3.777, 2.395, 24.227], [3.165, 5.282, 15.39], [2.488, 4.148, 24.597], [7.146, 8.698, 16.424], [1.112, 4.147, 23.127], [-0.011, 9.397, 22.83], [7.769, 5.89, 22.636], [7.764, 9.392, 22.636], [6.798, 9.305, 18.686], [3.774, 9.395, 24.227], [8.958, 1.859, 13.901], [5.242, 5.896, 22.829], [4.928, 7.645, 24.648], [4.977, 4.252, 17.033], [2.515, 9.395, 22.644], [5.661, 4.212, 19.046], [5.562, 7.534, 17.093], [8.23, 5.903, 20.584], [4.307, 5.905, 19.1], [7.733, 7.644, 24.588], [3.827, 0.642, 20.611], [1.391, 3.958, 20.925], [1.111, 7.648, 23.128], [8.387, 4.366, 14.72], [2.483, 0.645, 24.598], [7.988, 9.432, 20.486], [1.39, 7.801, 20.894], [3.779, 5.895, 24.225], [9.423, 9.472, 18.965], [6.363, 4.147, 23.122], [6.596, 0.61, 20.878], [10.174, 7.648, 24.652], [4.93, 4.146, 24.649], [2.485, 7.648, 24.6], [9.495, 2.391, 18.991], [4.178, 8.809, 19.489], [9.022, 9.395, 24.219], [2.519, 5.899, 22.643], [-0.008, 2.397, 22.831], [5.238, 9.397, 22.832], [3.605, 2.338, 15.077], [9.024, 2.396, 24.22], [4.655, 4.033, 15.115], [0.191, 4.031, 19.348], [4.925, 0.646, 24.651], [2.68, 2.349, 20.635], [7.732, 0.648, 24.584], [10.172, 0.646, 24.648], [2.624, 9.429, 20.547], [6.713, 2.442, 18.85], [7.735, 4.148, 24.597], [9.116, 0.656, 20.758], [6.355, 0.647, 23.119], [7.766, 2.404, 22.636], [0.067, 0.633, 19.238], [-0.005, 5.898, 22.836], [10.177, 4.145, 24.65], [7.059, 0.288, 12.99], [1.109, 0.647, 23.126], [9.024, 5.894, 24.222], [1.309, 0.666, 20.985], [5.698, 9.943, 15.522], [6.358, 7.647, 23.118], [6.61, 7.691, 20.926], [0.132, 7.862, 19.336], [5.003, 1.778, 12.455], [1.509, 2.205, 19.003], [2.517, 2.393, 22.645], [5.64, 7.514, 19.098], [5.24, 2.397, 22.831], [8.001, 2.385, 20.489], [6.548, 4.108, 20.932], [1.908, 0.395, 13.818], [0.375, 3.185, 15.306], [1.44, 9.551, 18.971], [-0.001, 6.068, 15.391], [9.314, 4.335, 17.277], [7.475, 7.673, 14.787], [5.322, 4.0, 11.119], [7.031, 6.469, 13.215], [1.064, 7.273, 17.462], [6.355, 2.347, 14.69], [5.272, 0.642, 19.025], [3.82, 0.905, 17.447], [9.784, 4.456, 15.664], [4.114, 2.996, 19.443], [9.13, 7.742, 20.766], [7.564, 3.053, 11.972], [10.262, 0.155, 15.186], [9.128, 4.087, 20.777], [2.389, 2.324, 17.003], [0.63, 0.904, 16.98], [6.996, 5.842, 18.99], [8.637, 5.514, 12.148], [4.397, 0.315, 14.236], [8.979, 7.658, 17.02], [3.124, 6.055, 17.295], [7.351, 1.897, 13.355], [8.454, 10.277, 15.94]]}, "run_times": ["melt and quench of 2 cells with the learned potential PET-MAD, 64 runs (171 atoms): 2,659 to 7,281 s each on 4 vCPUs (AMD EPYC, Intel Xeon).", "r²SCAN relaxation, 127 runs (171 atoms): 703 to 15,956 s each on 16 vCPUs (AMD EPYC, Intel Xeon).", "HSE06 single point, 4 runs (171 atoms): 905 to 3,491 s each on 16 vCPUs (AMD EPYC, Intel Xeon).", "r²SCAN relaxation, with no result as it passed its time limit: 21,604 s on 16 vCPUs (AMD EPYC)."]}